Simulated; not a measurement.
{"formula": "Li2TaNbO6", "space_group": "R3", "property": "infrared spectrum", "method": {"name": "r²SCAN, from the harmonic vibrations at Γ and the Born charges", "program": "dft", "known_error": "In our tests of r²SCAN on 200 measured infrared and Raman lines of 41 crystals, half of the frequencies were within 1.6% and nine in ten within 7%, soft ones worst, but no intensity was compared with a measurement."}, "notes": ["By symmetry, the optical modes are 9A + 9E, seen in both Raman and infrared spectra.", "The lines are at their harmonic, transverse frequencies. Stability away from Γ wasn't calculated. Intensities are areas, averaged over directions and for a mole of the formula as it's written. A relative one has the largest as 100. Brackets give the direction of the field that is absorbed. Only the main shares of the kinetic energy are given. A line with no motion named may still stretch bonds.", "The values leave out spin–orbit coupling.", "The remaining notes are on the crystal's structure and ground state.", "In a wide-gap oxide of Ti, V, Nb, Ta, Mo or W, the gap in r²SCAN is typically 0 to 15% below the measured edge of absorption, by our tests."], "values": {"infrared_active_lines": 18, "strongest_line_cm-1": 580, "its_intensity_km_per_mol": 4088, "total_intensity_km_per_mol": 15047, "highest_polar_longitudinal_frequency_cm-1": 902, "lines": [{"frequency_cm-1": 150, "symmetry": "E (⊥ c)", "relative_intensity": 52, "raman_active": true, "kinetic_energy": "O 61%, Ta 19%, Nb 18%"}, {"frequency_cm-1": 201, "symmetry": "A (∥ c)", "relative_intensity": 2, "raman_active": true, "kinetic_energy": "Li 35%, Ta 28%, Nb 21%"}, {"frequency_cm-1": 216, "symmetry": "E (⊥ c)", "relative_intensity": 0, "raman_active": true, "kinetic_energy": "O 55%, Nb 19%, Ta 17%"}, {"frequency_cm-1": 233, "symmetry": "A (∥ c)", "relative_intensity": 56, "raman_active": true, "kinetic_energy": "O 69%, Nb 16%"}, {"frequency_cm-1": 261, "symmetry": "E (⊥ c)", "relative_intensity": 35, "raman_active": true, "kinetic_energy": "O 90%"}, {"frequency_cm-1": 270, "symmetry": "A (∥ c)", "relative_intensity": 0, "raman_active": true, "kinetic_energy": "Li 89%"}, {"frequency_cm-1": 304, "symmetry": "A (∥ c)", "relative_intensity": 0, "raman_active": true, "kinetic_energy": "O 47%, Li 37%"}, {"frequency_cm-1": 321, "symmetry": "E (⊥ c)", "relative_intensity": 30, "raman_active": true, "kinetic_energy": "O 47%, Li 23%, Nb 21%"}, {"frequency_cm-1": 355, "symmetry": "A (∥ c)", "relative_intensity": 1, "raman_active": true, "kinetic_energy": "O 96%"}, {"frequency_cm-1": 361, "symmetry": "E (⊥ c)", "relative_intensity": 27, "raman_active": true, "kinetic_energy": "Li 73%, O 24%"}, {"frequency_cm-1": 379, "symmetry": "E (⊥ c)", "relative_intensity": 3, "raman_active": true, "kinetic_energy": "Li 81%"}, {"frequency_cm-1": 398, "symmetry": "A (∥ c)", "relative_intensity": 0, "raman_active": true, "kinetic_energy": "O 66%, Nb 19%"}, {"frequency_cm-1": 446, "symmetry": "E (⊥ c)", "relative_intensity": 3, "raman_active": true, "kinetic_energy": "O 98%"}, {"frequency_cm-1": 458, "symmetry": "A (∥ c)", "relative_intensity": 0, "raman_active": true, "kinetic_energy": "O 79%, Li 16%"}, {"frequency_cm-1": 580, "symmetry": "E (⊥ c)", "relative_intensity": 100, "raman_active": true, "kinetic_energy": "O 96%", "motion": "stretches Nb–O and Ta–O"}, {"frequency_cm-1": 609, "symmetry": "A (∥ c)", "relative_intensity": 54, "raman_active": true, "kinetic_energy": "O 98%", "motion": "stretches Ta–O and Nb–O"}, {"frequency_cm-1": 664, "symmetry": "E (⊥ c)", "relative_intensity": 2, "raman_active": true, "kinetic_energy": "O 91%", "motion": "stretches Ta–O and Nb–O"}, {"frequency_cm-1": 902, "symmetry": "A (∥ c)", "relative_intensity": 0, "raman_active": true, "kinetic_energy": "O 99%", "motion": "stretches Ta–O and Nb–O"}]}, "structure": {"cell": {"a": 5.136, "c": 13.84}, "sites": [["Li", "3a", 0, 0, 0], ["Li", "3a", 0, 0, 0.4965], ["Ta", "3a", 0, 0, 0.7152], ["Nb", "3a", 0, 0, 0.2159], ["O", "9b", 0.0456, 0.3437, 0.7814], ["O", "9b", 0.0466, 0.7029, 0.2817]], "relaxed_in": "r²SCAN", "starting_structure": "an ordered model of a disordered alloy, made by putting other elements into a structure from the Materials Project or the Crystallography Open Database and relaxing it with the learned potential PET-OMat"}, "ground_state": {"method": "r²SCAN", "program": "dft", "energy_above_hull_meV_per_atom": 2, "magnetic_order": "none"}, "notes_on_the_results": {"notes": ["The Born charges, as means over directions and each element's atoms, are 1.13 for Li, 7.12 for Ta, 7.03 for Nb and −2.73 for O."]}, "run_times": {"this_property": ["r²SCAN DFPT Γ-point phonons, permittivity and Born charges with their ground state (10 atoms, 98 k-points, 98-point k-mesh for the density and further k-points of its own for the field's response): 14 s on 16 vCPUs (AMD EPYC)."]}}